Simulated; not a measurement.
{"formula": "NiO", "space_group": "Fm-3m", "property": "lattice thermal conductivity", "of": {"temperature_K": 600}, "method": {"name": "the phonons' Boltzmann equation with three-phonon, four-phonon and isotope scattering but none by spins, and wave-like tunnelling between branches, on forces from r²SCAN+U", "program": "The DFT code, phono3py 4.13 and FourPhonon 1.3, with our own scripts for the force constants", "known_error": "In our test of r²SCAN near 300 K on 44 crystals that are bonded in three dimensions, it lay typically 13% above single crystals' measured values and 50% above polycrystals', and one in ten was off by a factor of 2. None of those was a metal or a magnet, or held hydrogen."}, "notes": ["The conductivity is a mean over directions, for the perfect lattice as it is at 0 K, whether or not that survives to this temperature.", "The force constants were fitted to the forces in 66 randomly displaced supercells, with Born charges found by perturbation theory with PBEsol+U, on the crystal as relaxed in that.", "The strongest bonds set the cubic forces' share, which says little of a loosely held atom.", "The carriers' medians are weighted by the heat that each mode carries, and that of the free path needn't be the product of the other two. These medians follow whichever modes still carry the heat, so more scattering can raise them.", "Branches are counted from the lowest at each wavevector.", "The phonons' mesh has 9,261 wavevectors, and a listed mode's share of the heat is that of all its equivalent wavevectors together. The modes nearest Γ also stand for the longer waves that the mesh misses, so their shares, and those of the lowest frequencies, depend on the mesh. The four-phonon rates are sampled at random, so the lifetime and share of a mode that is scattered mostly that way can be far off.", "Tunnelling between branches is in the conductivity, and is left out of the shares of the heat and of the medians. Tunnelling isn't calculated again for any figure in grains, with one isotope or without four-phonon scattering.", "The grains' walls are taken to scatter every phonon.", "The heat capacity and the diffusivity too are the vibrations' alone.", "Wavevectors q are in the reciprocal axes of the conventional cell.", "The remaining notes are on the crystal's structure and ground state.", "In our tests on oxides of divalent Mn or Ni, the gap in r²SCAN with a U was mostly too narrow, by up to 1.8 eV.", "r²SCAN+U can choose the wrong magnetic order, or give one to a crystal that really has none."], "caution": "The crystal's structure or ground state is in some doubt; see the notes after the results.", "values": {"conductivity_W_per_m_K": 17, "isotopically_pure_conductivity_W_per_m_K": 18, "conductivity_in_100_nm_grains_W_per_m_K": 10, "lattice_thermal_diffusivity_mm2_per_s": 4.0, "isochoric_heat_capacity_MJ_per_m3_K": 4.28, "heat_carriers": {"median_free_path_nm": 44, "median_speed_km_per_s": 3.7, "median_lifetime_ps": 11, "percent_of_heat_capacity_that_carries_half_the_heat": 0.68}, "frequency_below_which_heat_is_carried_cm-1": {"50%": 91, "90%": 250}, "percent_of_heat_by_frequency_cm-1": {"0 to 50": 31, "50 to 100": 21, "100 to 150": 16, "150 to 200": 13, "200 to 250": 8, "250 to 300": 5, "over 300": 4}, "percent_of_heat_by_branch": {"1": 43, "2": 23, "3": 30, "4": 1, "5": 2, "6": 1}, "modes_that_carry_the_most_heat": [{"branch": 3, "at": "q = (1/21, 1/21, 1/21)", "equivalent_wavevectors": 8, "frequency_cm-1": 46, "speed_km_per_s": 6.9, "lifetime_ps": 120, "percent_of_heat": 11.7}, {"branch": 1, "at": "q = (2/21, 0, 0)", "equivalent_wavevectors": 6, "frequency_cm-1": 28, "speed_km_per_s": 3.6, "lifetime_ps": 300, "percent_of_heat": 5.9}, {"branch": 2, "at": "q = (2/21, 0, 0)", "equivalent_wavevectors": 6, "frequency_cm-1": 28, "speed_km_per_s": 3.6, "lifetime_ps": 300, "percent_of_heat": 5.9}, {"branch": 1, "at": "q = (2/21, 2/21, 0)", "equivalent_wavevectors": 12, "frequency_cm-1": 40, "speed_km_per_s": 3.7, "lifetime_ps": 140, "percent_of_heat": 4.5}, {"branch": 1, "at": "q = (4/21, 2/21, 0)", "equivalent_wavevectors": 24, "frequency_cm-1": 62, "speed_km_per_s": 3.6, "lifetime_ps": 68, "percent_of_heat": 3.6}, {"branch": 1, "at": "q = (2/7, 2/21, 0)", "equivalent_wavevectors": 24, "frequency_cm-1": 87, "speed_km_per_s": 3.5, "lifetime_ps": 36, "percent_of_heat": 1.6}, {"branch": 1, "at": "q = (1/7, 1/21, 1/21)", "equivalent_wavevectors": 24, "frequency_cm-1": 48, "speed_km_per_s": 3.8, "lifetime_ps": 26, "percent_of_heat": 1.6}, {"branch": 1, "at": "q = (2/7, 4/21, 0)", "equivalent_wavevectors": 24, "frequency_cm-1": 100, "speed_km_per_s": 3.6, "lifetime_ps": 25, "percent_of_heat": 1.2}], "heat_capacity_weighted_anharmonic_linewidth_percent_of_frequency": 3.3, "cubic_forces_at_classical_thermal_displacements_percent_of_harmonic": 24, "four_phonon_percent_of_heat_carrying_phonons_scattering": 17, "tunnelling_percent_of_conductivity": 1}, "structure": {"cell": {"a": 4.183}, "sites": [["Ni", "4a", 0, 0, 0], ["O", "4b", 0.5, 0.5, 0.5]], "relaxed_in": "r²SCAN+U (U = 2.4 eV on Ni)", "starting_structure": "a measured one from the Crystallography Open Database"}, "measured": ["The measured thermal conductivity of the lattice is 30 W/(m K), at 300 K, by time-domain thermoreflectance, on a single crystal (Sun et al., Materials Today Physics, 2023).", "Defects scatter too, so a real sample's value tends to lie below a perfect crystal's."], "ground_state": {"method": "r²SCAN+U", "program": "dft", "energy_above_hull_meV_per_atom": 0, "magnetic_order": "antiferromagnetic"}, "notes_on_the_results": {"notes": ["The forces are those of its antiferromagnetic order at 0 K. Its spins then have less symmetry than the crystal, so the fit averages the force constants over their domains, and misses the harmonic forces by 2.1%. Heat that the spins carry is left out, and so is their scattering of phonons. In our test at 300 K, MnF₂, MnO and MnTe, and NiO and Fe₂O₃ with a U, came out at 0.7 to 1.4 times their measured conductivities, but Cr₂O₃ at 3.4 times.", "The conductivity would be 23% higher without four-phonon scattering, and 1% lower in the relaxation-time approximation.", "Our own correction for the longest sound waves, which phono3py's mesh samples poorly, gives 11% of the conductivity.", "A separate calculation of its harmonic spectrum, by frozen waves, found no imaginary mode at its own wavevectors.", "The remaining notes are on the crystal's structure and ground state.", "The lowest calculated mixture of competing phases rests on the fitted energy of Ni, with which that metal's compounds are usually off by 0.1 eV for each of its atoms, and seldom by over 0.3. Alloys and other metal-rich compounds of Ni are left out in r²SCAN+U, and one of them might lower the mixture."]}, "run_times": {"this_property": ["Drawing of randomly displaced supercells: 1 s on 4 vCPUs (AMD EPYC).", "r²SCAN+U single point, 6 runs (32 atoms, spin-polarised): from 42 s (3×3×3 k-mesh) to 99 s (20 k-points) on 16 vCPUs (Intel Xeon), summing to 6.4 min.", "r²SCAN+U single point, 64 runs (spin-polarised): from 24 s (16 atoms, 12 k-points) to 3.3 min (32 atoms, 10 k-points) on 4 vCPUs (Intel Xeon), summing to 89 min.", "PBEsol+U single point, 2 runs (4 atoms, spin-polarised): 8 s (1,323 k-points) and 10 s (256 k-points) on 4 vCPUs (Intel Xeon).", "PBEsol+U relaxation (4 atoms, 256 k-points, spin-polarised, 4 steps): 18 s on 4 vCPUs (Intel Xeon).", "PBEsol+U single point with band energies, 2 runs (4 atoms, 1,323 k-points, spin-polarised): 10 s (bands at 24 k-points) and 13 s (bands at 155 k-points) on 4 vCPUs (Intel Xeon).", "PBEsol+U DFPT permittivity and Born charges with their ground state (4 atoms, 256 k-points, 256-point k-mesh for the field's response in a reduced basis, spin-polarised): 2.0 min on 4 vCPUs (Intel Xeon).", "phono3py and FourPhonon, phonon Boltzmann transport with three-phonon scattering and randomly sampled four-phonon processes, after a fit of force constants to given forces (2 atoms, 9,261 three-phonon q-points): 2.1 min on 16 vCPUs (AMD EPYC).", "Together these used 8.4 vCPU-hours."]}}